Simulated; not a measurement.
{"formula": "CeSiI", "space_group": "P-3m1", "property": "plasma frequency and Fermi velocity", "method": {"name": "r²SCAN+rVV10", "program": "The DFT code and BoltzTraP2 26.3.1", "known_error": "In our tests on 28 metals, its plasma frequencies missed the measured ones by 13% in the median and were mostly too high, most of all in the magnets Fe and FeSn, at 1.7 and 2.6 times the measured."}, "notes": ["BoltzTraP2 interpolated the bands from 2430 irreducible k-points. The sums over the Fermi surface are at 300 K, without spin–orbit coupling. The plasma frequency is Drude's, unscreened. All electrons are taken to have one mean free path λ, which isn't calculated. Correlations that make electrons heavier are left out.", "These are the figures of the magnetic order that is given, and can change much with that order.", "Where Ce's 4f states lie at the Fermi level, their correlation can make the real velocity and plasma frequency far lower.", "The remaining notes are on the crystal's structure and ground state.", "r²SCAN leaves the 4f electron of trivalent Ce at the Fermi level, which can make an insulator a metal. A partly filled 4f shell has several states in r²SCAN, and a calculation can end in one that is up to 0.1 eV per atom above the lowest.", "Without a U, r²SCAN+rVV10 can turn an insulating oxide or halide with moments into a metal.", "r²SCAN+rVV10 can give a metal moments that are too large, or that the real one lacks, and can choose the wrong order."], "caution": "The crystal's structure or ground state is in some doubt; see the notes after the results.", "values": {"plasma_frequency_eV": 2.56, "rms_fermi_velocity_1e5_m_per_s": 4.36, "resistivity_times_mean_free_path_1e-16_ohm_m2": 35.3, "lowest_plasma_frequency_eV": 0.28, "highest_plasma_frequency_eV": 3.13, "resistivity_times_mean_free_path_along_best_axis_1e-16_ohm_m2": 23.7, "resistivity_times_mean_free_path_along_worst_axis_1e-16_ohm_m2": null}, "structure": {"cell": {"a": 4.156, "c": 11.76}, "sites": [["Ce", "2c", 0, 0, 0.1706], ["Si", "2d", "1/3", "2/3", 0.006], ["I", "2d", "1/3", "2/3", 0.6456]], "relaxed_in": "r²SCAN+rVV10", "starting_structure": "a calculated one from the Materials Project"}, "ground_state": {"method": "r²SCAN+rVV10", "program": "dft", "energy_above_hull_meV_per_atom": 0, "magnetic_order": "antiferromagnetic", "kind_of_order_is_decided_in_this_method": false}, "notes_on_the_results": {"notes": ["The plasma frequency is 3.13 eV in the ab plane and 0.28 along c, with a root mean square of 2.56. On their own k-mesh, these sums have 0.39 states per eV and atom at the Fermi level.", "The resistivity times λ is 23.7 × 10⁻¹⁶ Ω m² in the ab plane and 2100 along c, with a harmonic mean of 35.3. A product of over 999 isn't given as a value, since it is only rough, and the k-mesh's noise can make it far too low.", "The remaining notes are on the crystal's structure and ground state.", "The magnetic order is undecided, since the states that were compared may fill their orbitals differently."]}, "run_times": {"this_property": ["r²SCAN+rVV10 single point with band energies, 8 runs (6 atoms, 576 k-points, spin-polarised): from 4.9 min (bands at 345 k-points) to 8.6 min (bands at 320 k-points) on 16 vCPUs (AMD EPYC), summing to 51 min.", "BoltzTraP2, band interpolation and Boltzmann transport, 4 runs (6 atoms, 10 bands): from 4 s (138 irreducible k-points) to 33 s (2,430 irreducible k-points) on 4 vCPUs (AMD EPYC), summing to 52 s.", "Together these used 14 vCPU-hours."]}}